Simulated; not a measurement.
{"material": "amorphous SiO₂/largely crystalline HfO₂ with an oxide layer of 50% Tm and 50% Y", "family": "dipole layers between amorphous silica and largely crystalline hafnia", "design": {"dopant": "Y", "codopant": "Tm", "share": 50}, "added_cations_1e14_per_cm2": {"Tm": 3.63, "Y": 3.63}, "method": "Learned potentials made this structure. NEP89 quenched the two films, and PET-MAD relaxed them, and then, with every mass set to 25 u, melted the middle of the stack at 5000 K, held it at 3200 K for 4.5 ps, cooled it to 1400 K in 9 ps and then to 100 K, and relaxed it. r²SCAN in our DFT code at 500 eV (PAW, Γ point, dipole correction) then relaxed it for up to 12 steps, towards 0.12 eV/Å. Atoms tagged 0 stayed where the potentials put them, and those tagged 2 moved as one body. The undoped stacks' and crystalline oxides' values were calculated beforehand in our DFT code, with the same PAW files. A threshold shift is the vacuum step of a blank, which is the same stack with a layer of HfO₂, less this stack's. The learned potential is poor for open 4f shells, so it melted Lu in place of Tm, and only the DFT relaxation tells the two apart. There Tm is trivalent, with its 4f electrons held in the core, so their levels are left out of the gap.", "check_against_measurements": "This method missed its check: for six elements, differences between mean shifts were 0.32 V off, where 0.25 was allowed and predicting no change gives 0.44. That supports a large change's direction, and not its size. The other quantities are unchecked. No measured shift was compared for Tm. Measured with Y alone, in other stacks: −0.14 V for 0.1 nm of its oxide, and −0.22 V for 0.7 nm (Zheng et al., IEEE Transactions on Electron Devices, 2022).", "limits": "There is no silicon channel, gate metal or fixed charge, and the layer was put at the interface by hand. The potentials have no explicit long-range electrostatics. PET-MAD's energies favour large dipoles more than r²SCAN's do, so it probably exaggerates differences between layers. The slab's free faces can set its gap. The melt's height is fixed by an assumed volume for each oxide, which the added thickness mostly repeats.", "note": "This is one small glass. Its step scatters from glass to glass by 0.6 to 1.2 V, depending on the layer, so only the mean of many is a prediction. A state's shares are as our DFT code divides it among the atoms, and another division would give other shares.", "caution": "Some of these results are doubtful; see the notes after them.", "zero_of_the_shifts": "The blank only adds HfO₂ to HfO₂, which should shift nothing, yet its vacuum step lies 0.26 ± 0.05 V from that of the stack with no layer, for an unknown cause. So the zero of these shifts is unsure by about that much, and those from the blank were mostly more negative than the measured ones.", "threshold_shift_of_all_cells_V": {"mean": -0.305, "standard_error": 0.077, "cells": 127, "mean_from_the_stack_with_no_layer": -0.043}, "r2SCAN": {"vacuum_step_hafnia_less_silica_eV": -2.555, "slab_gap_eV": 3.359, "highest_filled_state_shares": {"O": 0.95, "Si": 0.04, "Hf": 0.0, "Y": 0.01, "Tm": 0.0}, "lowest_empty_state_shares": {"O": 0.39, "Si": 0.0, "Hf": 0.61, "Y": 0.0, "Tm": 0.0}, "threshold_shift_V": 1.539, "largest_force_left_eV_per_angstrom": 0.072, "dopants": {"Tm": {"effective_coordination_number": 5.66, "oxygen_bond_angstrom": 2.227, "share_of_its_oxygens_on_Si": 0.75, "share_of_its_oxygens_on_Hf": 0.4}, "Y": {"effective_coordination_number": 5.17, "oxygen_bond_angstrom": 2.274, "share_of_its_oxygens_on_Si": 0.57, "share_of_its_oxygens_on_Hf": 0.57}}, "Si_O_Si_bridges": 37, "oxygens_on_one_Si": 23, "O_O_bonds": 0}, "structure_from_the_learned_potentials": {"cell_angstrom": [10.5, 10.5, 29.0], "elements": "O Si O O O Si Si Si Si O O Si O O O O Si O O O O O O Si O Si O O O O O Si O O O O Si O O Si O O Si O Si Si O O O Si Si Si Si O Si Si O Si O O O Si Si O O O O O O O O O O Hf O O O Hf Hf Hf O O O Hf O O O O Hf Hf Hf Hf O Hf Hf O O O O O Hf Hf O O O Hf Hf Hf O O O O O O O Hf O O O O O O O Hf O O Hf Hf Hf O O Hf O O O O Hf O O O O O O Hf O O Y Tm O O Tm O O O O O Tm Y Tm O O O Y Y", "tags": "10011101111111000001100011010111011110101011100001010001110100000111000122221112212121111111212211222121222122221112111221121212211122112211221211111111111111111111", "positions_angstrom": [[1.586, 2.536, 15.474], [4.524, 10.298, 5.778], [1.972, 4.996, 6.324], [3.624, 10.422, 9.959], [4.772, 6.174, 9.81], [1.392, 3.744, 14.446], [3.104, 3.962, 6.894], [1.97, 2.648, 19.112], [3.786, 3.732, 12.518], [1.301, 8.295, 10.202], [6.107, 7.713, 11.465], [7.969, 0.348, 11.259], [2.378, 5.903, 10.502], [7.176, 4.615, 10.72], [4.598, 0.019, 7.416], [3.506, 0.895, 5.114], [0.924, 6.164, 6.789], [7.426, 4.479, 6.171], [9.435, 8.549, 8.488], [1.148, 6.857, 12.468], [4.911, 2.646, 13.02], [1.912, 10.171, 6.719], [0.801, 6.593, 8.358], [9.848, 1.529, 6.122], [1.834, 9.453, 20.223], [9.964, 7.025, 12.319], [3.828, 8.836, 5.554], [2.291, 3.488, 13.08], [4.62, 3.964, 6.227], [9.153, 5.695, 12.763], [3.452, 8.033, 11.893], [0.015, 7.653, 9.384], [3.237, 8.404, 8.072], [6.737, 2.205, 16.675], [8.603, 1.696, 11.793], [10.298, 3.801, 14.111], [2.157, 7.338, 11.24], [7.57, 10.186, 7.371], [9.852, 8.116, 13.486], [2.565, 8.672, 6.598], [6.385, 0.708, 10.958], [9.697, 3.078, 6.528], [7.675, 0.846, 16.453], [4.457, 5.054, 13.203], [5.918, 7.294, 9.916], [2.15, 1.126, 5.997], [9.974, 0.565, 7.435], [9.91, 5.659, 6.405], [6.497, 2.114, 6.758], [3.6, 5.086, 9.85], [7.138, 0.727, 6.187], [7.04, 9.397, 13.909], [8.919, 4.444, 6.877], [8.658, 4.427, 8.495], [4.135, 9.626, 8.7], [7.296, 5.004, 9.205], [5.445, 8.761, 9.316], [8.915, 4.618, 13.939], [6.092, 4.233, 8.373], [7.8, 9.75, 12.509], [2.488, 2.455, 6.893], [8.942, 10.105, 8.253], [6.124, 3.7, 6.83], [1.508, 7.546, 6.115], [8.492, 1.073, 5.342], [7.138, 6.64, 9.064], [8.656, 10.46, 9.825], [9.66, 7.125, 10.696], [3.309, 4.565, 8.359], [6.03, 0.002, 5.242], [0.724, 1.404, 5.265], [3.906, 3.843, 10.884], [3.557, 2.85, 22.068], [5.308, 3.966, 22.349], [0.061, 5.376, 21.867], [5.301, 5.337, 23.818], [3.244, 3.567, 18.548], [7.03, 0.567, 19.793], [6.9, 5.497, 19.72], [7.06, 1.383, 23.458], [7.058, 0.127, 21.876], [4.138, 6.244, 17.965], [1.806, 0.087, 23.83], [4.568, 2.276, 17.354], [7.055, 8.1, 22.059], [3.5, 9.14, 18.248], [0.14, 9.899, 18.228], [10.195, 7.414, 19.105], [8.819, 8.65, 18.317], [3.492, 0.146, 19.726], [0.152, 5.506, 19.676], [10.424, 0.663, 19.835], [3.546, 5.377, 21.867], [5.204, 7.982, 18.644], [8.811, 3.965, 22.352], [8.804, 5.34, 23.819], [8.753, 9.723, 20.194], [5.406, 4.157, 20.182], [8.813, 0.088, 23.828], [5.308, 0.088, 23.832], [5.305, 9.218, 22.359], [3.647, 5.268, 19.714], [3.554, 0.126, 21.875], [1.767, 9.699, 15.569], [0.06, 2.85, 22.07], [3.551, 6.628, 23.452], [1.808, 3.968, 22.355], [1.577, 8.161, 18.521], [0.059, 0.128, 21.871], [0.054, 8.102, 22.062], [5.311, 2.53, 23.878], [1.8, 7.78, 23.882], [8.769, 4.585, 20.108], [5.189, 6.65, 20.149], [5.261, 1.379, 19.183], [3.559, 1.381, 23.458], [7.217, 5.052, 17.795], [4.444, 0.97, 15.996], [5.714, 8.172, 16.741], [1.81, 2.53, 23.886], [5.306, 7.778, 23.88], [9.196, 1.416, 16.522], [5.353, 9.512, 20.141], [7.053, 6.631, 23.448], [7.396, 10.45, 15.128], [7.05, 5.376, 21.863], [3.517, 5.859, 16.038], [8.806, 9.218, 22.355], [0.06, 1.379, 23.459], [7.473, 10.371, 17.847], [7.107, 7.82, 14.336], [7.286, 6.732, 16.138], [7.062, 2.851, 22.065], [8.801, 7.78, 23.879], [8.865, 7.948, 16.528], [7.26, 7.482, 18.887], [1.804, 9.218, 22.356], [3.553, 8.101, 22.068], [2.027, 6.585, 19.697], [1.659, 4.047, 20.188], [1.804, 5.338, 23.829], [8.809, 2.531, 23.885], [10.449, 4.778, 17.945], [0.054, 6.632, 23.452], [5.376, 9.484, 13.659], [8.481, 5.288, 15.369], [1.101, 7.731, 14.778], [4.95, 9.704, 11.425], [1.856, 5.194, 15.064], [1.915, 1.517, 20.338], [5.774, 3.792, 14.713], [1.885, 7.168, 16.859], [2.761, 1.292, 18.098], [3.472, 7.453, 14.745], [7.608, 3.702, 13.608], [4.246, 3.876, 16.183], [0.918, 0.929, 16.504], [4.019, 9.446, 15.696], [5.124, 7.082, 13.336], [8.633, 1.748, 19.609], [5.587, 5.871, 15.301], [0.473, 2.242, 18.485], [6.809, 2.834, 11.703], [8.866, 3.437, 17.791]]}, "structure_after_r2SCAN": {"cell_angstrom": [10.5, 10.5, 29.0], "elements": "O Si O O O Si Si Si Si O O Si O O O O Si O O O O O O Si O Si O O O O O Si O O O O Si O O Si O O Si O Si Si O O O Si Si Si Si O Si Si O Si O O O Si Si O O O O O O O O O O Hf O O O Hf Hf Hf O O O Hf O O O O Hf Hf Hf Hf O Hf Hf O O O O O Hf Hf O O O Hf Hf Hf O O O O O O O Hf O O O O O O O Hf O O Hf Hf Hf O O Hf O O O O Hf O O O O O O Hf O O Y Tm O O Tm O O O O O Tm Y Tm O O O Y Y", "tags": "10011101111111000001100011010111011110101011100001010001110100000111000122221112212121111111212211222121222122221112111221121212211122112211221211111111111111111111", "positions_angstrom": [[1.64, 2.748, 15.408], [4.524, 10.298, 5.778], [1.972, 4.996, 6.324], [3.622, 10.433, 9.948], [4.776, 6.24, 9.747], [1.389, 3.9, 14.328], [3.104, 3.962, 6.894], [1.854, 2.955, 18.909], [3.79, 3.822, 12.47], [1.304, 8.325, 10.162], [6.164, 7.757, 11.391], [7.957, 0.474, 11.167], [2.404, 5.923, 10.508], [7.187, 4.762, 10.698], [4.598, 0.019, 7.416], [3.506, 0.895, 5.114], [0.924, 6.164, 6.789], [7.426, 4.479, 6.171], [9.435, 8.549, 8.488], [1.149, 6.956, 12.423], [4.922, 2.756, 12.995], [1.912, 10.171, 6.719], [0.801, 6.593, 8.358], [9.848, 1.529, 6.122], [1.752, 9.759, 20.013], [9.969, 7.149, 12.266], [3.828, 8.836, 5.554], [2.271, 3.588, 12.97], [4.62, 3.964, 6.227], [9.166, 5.862, 12.823], [3.483, 8.076, 11.812], [0.023, 7.665, 9.354], [3.237, 8.404, 8.072], [6.647, 2.453, 16.416], [8.545, 1.833, 11.71], [10.284, 3.863, 14.022], [2.175, 7.381, 11.188], [7.57, 10.186, 7.371], [9.866, 8.315, 13.357], [2.565, 8.672, 6.598], [6.383, 0.82, 10.794], [9.697, 3.078, 6.528], [7.607, 1.104, 16.252], [4.4, 5.168, 13.144], [5.951, 7.332, 9.849], [2.15, 1.126, 5.997], [9.974, 0.565, 7.435], [9.91, 5.659, 6.405], [6.497, 2.114, 6.758], [3.625, 5.132, 9.815], [7.138, 0.727, 6.187], [7.016, 9.527, 13.809], [8.919, 4.444, 6.877], [8.658, 4.427, 8.495], [4.135, 9.626, 8.7], [7.3, 5.052, 9.159], [5.469, 8.802, 9.278], [8.896, 4.669, 13.853], [6.092, 4.233, 8.373], [7.732, 9.875, 12.399], [2.488, 2.455, 6.893], [8.942, 10.105, 8.253], [6.124, 3.7, 6.83], [1.508, 7.546, 6.115], [8.492, 1.073, 5.342], [7.141, 6.68, 8.954], [8.699, 10.503, 9.808], [9.66, 7.144, 10.659], [3.309, 4.565, 8.359], [6.03, 0.002, 5.242], [0.724, 1.404, 5.265], [3.99, 3.894, 10.842], [3.463, 3.198, 21.863], [5.213, 4.315, 22.144], [-0.034, 5.725, 21.662], [5.206, 5.686, 23.613], [3.135, 3.834, 18.338], [6.952, 0.891, 19.581], [6.822, 5.789, 19.538], [6.966, 1.732, 23.253], [6.963, 0.475, 21.672], [4.122, 6.474, 17.781], [1.712, 0.435, 23.625], [4.414, 2.472, 17.133], [6.96, 8.449, 21.854], [3.448, 9.397, 18.056], [0.032, 10.199, 18.028], [10.133, 7.739, 18.938], [8.727, 8.922, 18.142], [3.397, 0.438, 19.525], [0.061, 5.829, 19.471], [10.313, 0.985, 19.621], [3.451, 5.726, 21.662], [5.14, 8.251, 18.498], [8.716, 4.313, 22.147], [8.709, 5.688, 23.614], [8.662, 10.05, 20.0], [5.312, 4.457, 19.994], [8.718, 0.436, 23.624], [5.213, 0.436, 23.627], [5.21, 9.566, 22.154], [3.554, 5.553, 19.506], [3.46, 0.474, 21.67], [1.716, 9.861, 15.488], [-0.035, 3.198, 21.864], [3.456, 6.977, 23.248], [1.713, 4.316, 22.15], [1.509, 8.45, 18.301], [-0.036, 0.476, 21.666], [-0.041, 8.45, 21.857], [5.217, 2.878, 23.673], [1.705, 8.129, 23.677], [8.692, 4.932, 19.936], [5.085, 6.942, 19.991], [5.167, 1.666, 18.956], [3.464, 1.729, 23.253], [7.134, 5.355, 17.613], [4.379, 1.125, 15.82], [5.735, 8.367, 16.612], [1.716, 2.878, 23.681], [5.211, 8.126, 23.675], [9.117, 1.698, 16.293], [5.263, 9.824, 19.957], [6.958, 6.979, 23.243], [7.361, 10.624, 14.984], [6.956, 5.724, 21.658], [3.474, 6.026, 15.878], [8.711, 9.566, 22.15], [-0.035, 1.727, 23.254], [7.409, 10.657, 17.653], [7.128, 7.954, 14.216], [7.236, 6.889, 16.006], [6.967, 3.2, 21.86], [8.706, 8.128, 23.674], [8.822, 8.085, 16.417], [7.205, 7.768, 18.818], [1.709, 9.566, 22.151], [3.458, 8.449, 21.863], [1.963, 6.893, 19.484], [1.558, 4.36, 19.983], [1.71, 5.686, 23.624], [8.714, 2.879, 23.68], [10.388, 5.129, 17.73], [-0.041, 6.98, 23.247], [5.354, 9.587, 13.586], [8.38, 5.21, 15.338], [1.094, 7.898, 14.645], [5.014, 9.776, 11.352], [1.796, 5.379, 14.908], [1.813, 1.836, 20.14], [5.842, 3.942, 14.63], [1.856, 7.352, 16.718], [2.638, 1.528, 17.901], [3.442, 7.618, 14.609], [7.608, 3.796, 13.419], [4.197, 4.074, 15.991], [0.829, 1.125, 16.325], [3.97, 9.604, 15.561], [5.108, 7.177, 13.213], [8.531, 2.069, 19.392], [5.57, 6.051, 15.163], [0.372, 2.551, 18.261], [6.72, 2.934, 11.546], [8.824, 3.804, 17.388]]}, "notes_on_the_results": {"known_limit": "Where our DFT code holds a lanthanide's 4f shell in the core, it uses pslibrary's PAW files with an added f projector. That projector was set by agreement with VASP, so a repeat in VASP isn't wholly independent. "}, "run_times": ["melt and quench of 2 cells with the learned potential PET-MAD, 64 runs (164 atoms): 2,358 to 5,002 s each on 4 vCPUs (AMD EPYC, Intel Xeon).", "r²SCAN relaxation in our DFT code, 128 runs (164 atoms): 153 to 1,364 s each on 16 vCPUs (AMD EPYC, Intel Xeon).", "HSE06 single point in our DFT code, 4 runs (164 atoms): 832 to 1,126 s each on 16 vCPUs (AMD EPYC, Intel Xeon)."]}